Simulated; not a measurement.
{"formula": "SiNCl", "space_group": "Pca2_1", "property": "orbital make-up of the electronic states", "method": {"name": "r²SCAN+rVV10, with Löwdin's projections of the states", "program": "our DFT code", "known_error": "In our tests on 61 crystals, our DFT code and VASP agreed within 0.05 eV on a centre and 1 point on a share nine times in ten, but another choice of orbitals often changes a share by 10 to 60% of itself, and typically moves a centre by 0.1 eV, or by 0.3 for an early metal's d and 0.7 for a metal's p."}, "notes": ["Our DFT code projects the states on free atoms' orbitals, made orthogonal by Löwdin's method, and our own script averages over energy, so counts and shares are approximate.", "A shell's centre is the mean energy of the middle 80% of its filled states, over all its element's atoms, and its marks are the means around their 10% and 90% points. Its count includes its share of the bonds, so a formally empty shell has one too.", "What a shell has below the lowest energy that is counted, as in the 2s bands of N, O and F, is left out, so its count can be short.", "Energies are from the valence-band top, and states are counted down to −12 eV. A shell may have gaps between its marks, so its centre is a mean and needn't be a level. Weight in a distant band can pull a mark far out, and the centre too.", "The shares of the highest filled and the lowest empty state are means over any states that are degenerate with them. Those within 0.3 eV can differ, since a flatter band nearby can outweigh that state.", "The remaining notes are on the crystal's structure and ground state.", "The gap in r²SCAN+rVV10 is typically 20 to 30% too narrow, by our tests."], "caution": "Some of these results are doubtful; see the notes after them.", "structure": {"cell": {"a": 5.461, "b": 7.861, "c": 4.856}, "sites": [["Si", "4a", 0.0957, 0.0847, 0], ["N", "4a", 0.1263, 0.04, 0.3456], ["Cl", "4a", 0.007, 0.3328, 0.9377]], "relaxed_in": "r²SCAN+rVV10", "starting_structure": "a calculated one from the Alexandria database"}, "values": {"filled_shells": {"Si 3p": {"electrons_per_atom": 1.1, "centre_eV": -4.43, "lower_mark_eV": -7.0, "upper_mark_eV": -2.3}, "N 2p": {"electrons_per_atom": 4.6, "centre_eV": -3.57, "lower_mark_eV": -7.6, "upper_mark_eV": -0.5}, "Cl 3p": {"electrons_per_atom": 5.3, "centre_eV": -1.9, "lower_mark_eV": -4.3, "upper_mark_eV": -0.5}}, "shares_within_0.3_eV_of_the_valence_band_top_percent": {"N 2p": 58, "Cl 3p": 39, "Si 3p": 1, "the rest": 2}, "shares_within_0.3_eV_of_the_conduction_band_bottom_percent": {"Si 3p": 38, "Cl 3p": 10, "N 2p": 2, "the rest": 51}, "shares_of_the_highest_filled_state_percent": {"N 2p": 73, "Cl 3p": 23, "Si 3p": 1, "the rest": 3}, "shares_of_the_lowest_empty_state_percent": {"Si 3p": 45, "Cl 3p": 14, "N 2p": 1, "the rest": 39}}, "ground_state": {"method": "r²SCAN+rVV10", "program": "our DFT code", "energy_above_hull_meV_per_atom": 0, "magnetic_order": "none"}, "notes_on_the_results": {"notes": ["The rest of the states lies in shells that aren't named, such as most elements' outer s, or in no orbital, as between the atoms. At the conduction-band bottom it is so large that the named shells are a poor description."]}, "run_times": {"this_property": ["Our DFT code, r²SCAN+rVV10 single point with density of states (12 atoms, 100 k-points, 840-point k-mesh for the density of states): 43 s on 16 vCPUs (Intel Xeon)."]}}